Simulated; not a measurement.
{"material": "amorphous Si₅₇Ca₄₃ oxide", "family": "silicate glasses and oxynitrides", "design": {"base": "Si", "second": "Ca", "second_percent": 43, "third": null, "third_percent": 0, "fourth": null, "fourth_percent": 0, "nitrogen": 0}, "nominal_atomic_percent": {"Ca": 16.73, "O": 61.09, "Si": 22.18}, "method": "One cell of this glass, which learned potentials quenched from the melt and DFT then relaxed. One cell's values scatter about the glass's. Springs kept the hot anions from pairing. So fast a quench leaves more disorder than a real glass has, and the composition may really crystallise or unmix. VASP then calculated the cells in r²SCAN+rVV10 at one k-point, without spin. A cell counts as relaxed if no force is over 0.15 eV/Å. A learned potential proposes how the ions follow a strain or a field, and directions in which it slides are pinned. That can leave one cell's modulus a fifth too high. The moduli are Voigt's averages, an upper bound. Neighbours are counted within 1.32 times the cation's usual distance to its three nearest anions, and their means are over the cations. The mean bond length averages each kind of bond's median. The formation energy is from the elements' crystals and molecules, whose runs had their own cutoff and k-meshes, with no correction. The electrons' responses are plain r²SCAN's. The spectrum is of independent electrons on a finer mesh, with the empty bands raised by HSE06's shift. Tauc's line is fitted where α is 30,000 to 200,000 per cm, and no gap is given where it ends well below the cells' lowest transitions. The index is at 633 nm, from ε∞ in a finite field, with that spectrum's dispersion.", "check_against_measurements": {"summary": "Against measurements on dense films and bulk glasses of oxides and oxynitrides, this method's mean error, and its root-mean-square error in a change, were: density 1% low and 5% (45 cases); Young's modulus 18% low and 21% (29 cases); index 1% high and 3% (34 cases); dielectric constant κ 3% low and 37% (76 cases); Tauc gap 13% low and 23% (31 cases, and 1 with no value). Over amorphous materials of all sorts, they were 1% high and 2% for 50 bond lengths, and 1% high and 13% for 53 coordination numbers. No formation energy or thermal conductivity was compared.", "properties": {"density": {"bar": "met", "least_change_taken_as_resolved": "12%"}, "Young's modulus": {"bar": "missed, with an error in a change of 21% (23% among films), against a bar of 11% and 64% for predicting no change", "least_change_taken_as_resolved": "26%"}, "refractive index": {"bar": "missed, with an error in a change of 4.1% among films, against a bar of 3.5% and 19% for predicting no change", "least_change_taken_as_resolved": "7%"}, "dielectric constant κ": {"bar": "missed, with an error in a change of 37% (45% among films), against a bar of 15% and 90% for predicting no change", "least_change_taken_as_resolved": "57%"}, "Tauc gap": {"bar": "missed, with an error in a change of 23%, against a bar of 9% and 39% for predicting no change", "least_change_taken_as_resolved": "26%"}, "mean bond length": {"bar": "missed, with an error in a change of 2.7% among films, against a bar of 2% and 22% for predicting no change", "least_change_taken_as_resolved": "4%"}, "mean coordination number": {"bar": "missed, with an error in a change of 13% (15% among films), against a bar of 10% and 69% for predicting no change", "least_change_taken_as_resolved": "17%"}}}, "atoms_in_the_cell": {"Ca": 16, "O": 60, "Si": 22}, "density_g_per_cm3": 2.68, "youngs_modulus_gpa": 80.264, "mean_coordination": 4.947, "mean_bond_length_angstrom": 2.021, "formation_energy_ev_per_atom": -3.152, "static_dielectric_constant": 6.956, "refractive_index": 1.605, "tauc_gap_ev": 6.081, "bulk_modulus_gpa": 61.085, "shear_modulus_gpa": 31.329, "electronic_dielectric_constant": 2.534, "hse06_gap_between_levels_at_gamma_ev": 5.106, "failures": [], "structure_from_the_learned_potential": {"cubic_cell_side_angstrom": 11.164, "positions_angstrom": {"Ca": [[0.552, 1.656, 3.771], [10.627, 1.111, 7.519], [3.317, 5.278, 2.555], [9.872, 1.55, 0.577], [3.853, 1.612, 4.309], [8.404, 4.415, 7.882], [8.295, 2.503, 5.239], [4.642, 0.82, 0.566], [2.003, 8.205, 0.082], [6.124, 5.194, 4.931], [2.629, 9.351, 2.857], [9.369, 10.131, 4.72], [0.012, 4.513, 6.207], [0.668, 6.909, 3.704], [5.257, 9.403, 9.446], [8.189, 8.901, 0.175]], "O": [[8.465, 3.435, 10.287], [4.218, 2.744, 7.988], [0.544, 2.442, 1.545], [4.156, 4.0, 4.786], [3.737, 9.544, 0.789], [4.491, 9.107, 7.126], [5.428, 7.427, 0.676], [9.872, 8.547, 2.375], [1.114, 3.64, 9.447], [1.814, 5.145, 4.342], [6.399, 10.611, 7.594], [10.433, 0.003, 2.917], [0.887, 8.941, 4.475], [6.985, 5.214, 0.591], [10.254, 5.581, 8.281], [6.353, 3.711, 9.035], [1.937, 9.603, 6.805], [7.774, 4.255, 3.767], [0.913, 9.668, 1.379], [0.081, 0.011, 5.711], [7.617, 10.573, 3.421], [2.177, 4.422, 0.52], [2.079, 1.372, 8.365], [0.693, 6.214, 10.321], [2.409, 1.909, 10.934], [2.387, 11.034, 4.441], [4.119, 0.558, 6.736], [8.461, 0.514, 6.342], [5.171, 0.526, 2.803], [2.957, 5.506, 9.301], [6.495, 3.381, 6.48], [9.689, 5.979, 2.899], [4.399, 0.406, 9.378], [2.356, 4.621, 6.832], [7.635, 7.327, 1.926], [2.981, 8.706, 9.184], [9.719, 3.018, 6.843], [5.506, 5.829, 2.784], [10.401, 6.456, 5.527], [7.7, 1.456, 8.768], [9.007, 8.326, 6.887], [3.141, 2.648, 2.231], [4.832, 5.214, 7.449], [2.312, 7.2, 2.149], [7.435, 8.347, 9.212], [5.548, 10.428, 5.037], [5.387, 9.084, 2.817], [8.934, 10.339, 8.493], [9.162, 3.903, 1.503], [2.92, 7.087, 7.109], [6.212, 9.904, 0.35], [9.295, 5.892, 10.778], [9.655, 10.456, 0.536], [7.831, 5.98, 6.337], [11.071, 1.373, 9.806], [1.905, 2.66, 5.25], [8.441, 7.781, 4.455], [6.466, 1.92, 11.158], [10.012, 8.007, 9.409], [10.216, 3.455, 3.966]], "Si": [[5.14, 10.466, 6.551], [10.357, 6.401, 9.613], [8.887, 7.404, 2.945], [3.268, 5.633, 7.702], [7.84, 0.178, 7.762], [8.798, 8.681, 8.462], [8.46, 4.647, 0.242], [5.46, 3.699, 7.654], [7.108, 2.513, 9.881], [8.958, 7.005, 5.879], [6.321, 6.364, 1.555], [2.023, 2.816, 1.117], [9.222, 4.368, 3.112], [2.959, 8.646, 7.6], [1.332, 10.201, 5.368], [1.344, 2.016, 9.681], [2.624, 4.092, 5.25], [10.581, 10.03, 1.786], [5.182, 8.994, 1.194], [1.728, 4.929, 10.191], [3.714, 1.214, 8.203], [6.048, 10.505, 3.45]]}}, "structure_relaxed_by_dft": {"cubic_cell_side_angstrom": 11.119, "positions_angstrom": {"Ca": [[0.543, 1.659, 3.752], [10.587, 1.084, 7.51], [3.307, 5.254, 2.55], [9.798, 1.549, 0.588], [3.851, 1.601, 4.276], [8.375, 4.384, 7.876], [8.28, 2.504, 5.234], [4.634, 0.819, 0.551], [1.986, 8.189, 0.06], [6.103, 5.183, 4.933], [2.612, 9.319, 2.833], [9.338, 10.095, 4.691], [0.018, 4.486, 6.204], [0.667, 6.876, 3.68], [5.244, 9.33, 9.389], [8.177, 8.861, 0.174]], "O": [[8.447, 3.428, 10.239], [4.188, 2.744, 7.966], [0.528, 2.448, 1.534], [4.161, 3.966, 4.796], [3.71, 9.521, 0.768], [4.454, 9.054, 7.054], [5.37, 7.374, 0.658], [9.82, 8.524, 2.332], [1.114, 3.632, 9.411], [1.822, 5.12, 4.331], [6.371, 10.549, 7.56], [10.382, 0.024, 2.891], [0.83, 8.922, 4.437], [6.938, 5.174, 0.589], [10.214, 5.564, 8.257], [6.309, 3.705, 9.037], [1.896, 9.572, 6.779], [7.747, 4.256, 3.769], [0.912, 9.637, 1.359], [0.07, 0.041, 5.671], [7.607, 10.495, 3.363], [2.18, 4.412, 0.531], [2.062, 1.348, 8.334], [0.695, 6.2, 10.295], [2.409, 1.903, 10.898], [2.394, 10.977, 4.418], [4.103, 0.559, 6.693], [8.426, 0.506, 6.303], [5.157, 0.518, 2.769], [2.965, 5.502, 9.278], [6.487, 3.367, 6.479], [9.656, 5.963, 2.871], [4.394, 0.388, 9.331], [2.353, 4.579, 6.825], [7.585, 7.297, 1.912], [2.974, 8.665, 9.141], [9.689, 2.993, 6.844], [5.476, 5.808, 2.797], [10.375, 6.423, 5.501], [7.654, 1.466, 8.716], [8.999, 8.311, 6.855], [3.127, 2.649, 2.248], [4.829, 5.221, 7.43], [2.31, 7.178, 2.128], [7.406, 8.292, 9.168], [5.554, 10.388, 5.0], [5.357, 9.033, 2.795], [8.896, 10.31, 8.479], [9.121, 3.878, 1.506], [2.869, 7.053, 7.061], [6.195, 9.843, 0.329], [9.26, 5.889, 10.764], [9.612, 10.428, 0.51], [7.808, 5.958, 6.339], [11.01, 1.372, 9.784], [1.9, 2.627, 5.239], [8.405, 7.748, 4.438], [6.485, 1.894, 0.03], [9.989, 7.995, 9.387], [10.19, 3.451, 3.969]], "Si": [[5.12, 10.418, 6.507], [10.317, 6.385, 9.59], [8.844, 7.382, 2.923], [3.255, 5.614, 7.672], [7.803, 0.18, 7.727], [8.772, 8.653, 8.429], [8.424, 4.629, 0.246], [5.439, 3.695, 7.642], [7.085, 2.503, 9.855], [8.934, 6.979, 5.861], [6.277, 6.329, 1.548], [2.015, 2.813, 1.125], [9.194, 4.358, 3.108], [2.925, 8.61, 7.556], [1.311, 10.171, 5.338], [1.332, 2.005, 9.651], [2.622, 4.056, 5.242], [10.536, 10.002, 1.764], [5.149, 8.948, 1.172], [1.732, 4.918, 10.159], [3.697, 1.207, 8.164], [6.036, 10.451, 3.41]]}}, "run_times": ["melt and quench on the learned potential PET-MAD-S 1.6 (with VASP's single points, to correct its pressure), 6 runs (98 to 100 atoms): 4,605 to 5,032 s each on 4 vCPUs (AMD EPYC).", "r²SCAN+rVV10 relaxation in VASP, 6 runs (98 to 100 atoms): 314 to 1,142 s each on 16 vCPUs (AMD EPYC, Intel Xeon).", "r²SCAN response to a field in VASP, 4 runs (98 to 100 atoms): 1,218 to 1,735 s each on 16 vCPUs (AMD EPYC).", "r²SCAN response to a field in VASP (again, by damped steps, as the Born charges had missed their sum rule) (100 atoms): 3,008 s on 16 vCPUs (AMD EPYC).", "r²SCAN+rVV10 force constants in VASP, 4 runs (98 to 100 atoms): 497 to 695 s each on 16 vCPUs (AMD EPYC).", "r²SCAN+rVV10 elastic constants in VASP, 6 runs (98 to 100 atoms): 718 to 1,136 s each on 16 vCPUs (AMD EPYC, Intel Xeon).", "HSE06 levels in VASP, 4 runs (98 to 100 atoms): 160 to 271 s each on 16 vCPUs (AMD EPYC, Intel Xeon).", "r²SCAN optical spectrum in VASP, 4 runs (98 to 100 atoms): 500 to 655 s each on 16 vCPUs (AMD EPYC)."]}